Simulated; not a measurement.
{"formula": "NbCo2Ir", "space_group": "Ama2", "property": "magnetic ground state among collinear orders", "method": {"name": "r²SCAN", "program": "dft", "known_error": "On metals of V to Ni other than oxides and halides in our tests, it told rightly whether a magnet has a net moment or is an antiferromagnet in 82 of 96, made strong magnets' net moments 14% too large on average, and gave moments to 13 of 22 that have no magnetic order. Its competing phases and elements may have used any of our builds. Put on one zero, their energies agreed within 0.13 meV per atom in nine of ten, but about one magnetic run in fifty ended in another state."}, "notes": ["The moments are spins alone, and a site's is that within a sphere whose radius is about 0.4 of its atom's shortest bond.", "A label such as Co1 counts that element's sites, in the structure's order.", "The values with spin–orbit coupling rest on a further run, with no atom moved and the spins started along c. All the others leave it out.", "r²SCAN puts the magnetic metals Cr, Fe and Co too low in energy beside many of their compounds, so one that has been made can seem unstable, most of all where that element is among its competing phases.", "Plain r²SCAN's moments in the antiferromagnetic metals that we tested were about right where the measured ones are large, but 1 to 2 μB too high where those are about 2 μB or less. Plain r²SCAN also gives moments, small or large, to many metals that have no magnetic order."], "caution": "Some of these results are doubtful; see the notes after them.", "structure": {"cell": {"a": 4.314, "b": 9.313, "c": 5.274}, "sites": [["Nb", "4b", 0.25, 0.1677, 0], ["Co", "4b", 0.25, 0.1628, 0.4972], ["Co", "4b", 0.25, 0.4258, 0.7512], ["Ir", "4b", 0.25, 0.4153, 0.2301]], "relaxed_in": "r²SCAN", "starting_structure": "a calculated one from the Open Quantum Materials Database"}, "values": {"magnetic_order": "antiferromagnetic", "kind_of_order_is_decided_in_this_method": true, "net_moment_μB_per_formula_unit": 0.0, "site_moments_μB": {"Nb": [0.07, -0.07], "Co1": [1.29, -1.29], "Co2": [1.33, -1.33], "Ir": [0.07, -0.07]}, "with_spin_orbit": {"sizes_of_spin_moments_μB": {"Co": 1.31}}, "without_it_on_the_same_k_points": {"sizes_of_spin_moments_μB": {"Co": 1.31}}, "list_of_orders": [{"order": "spins opposed in none of the Co1–Co2 pairs at 2.53 Å, none of the Co2–Co2 pairs at 2.58 Å and half of the Co1–Co2 pairs at 2.81 Å", "energy_meV_per_magnetic_atom": -8.0}, {"order": "spins opposed in none of the Co1–Co2 pairs at 2.53 Å, none of the Co2–Co2 pairs at 2.58 Å and all of the Co1–Co2 pairs at 2.81 Å", "energy_meV_per_magnetic_atom": -7.2}, {"order": "the ground state's order (spins opposed in all of the Co1–Co2 pairs at 2.53 Å, none of the Co2–Co2 pairs at 2.58 Å and none of the Co1–Co2 pairs at 2.81 Å)", "energy_meV_per_magnetic_atom": -0.3}, {"order": "parallel spins", "energy_meV_per_magnetic_atom": 0}]}, "ground_state": {"method": "r²SCAN", "program": "dft", "energy_above_hull_meV_per_atom": 44}, "notes_on_the_results": {"notes": ["By their coarse meshes of k-points, the list's energies can be several meV off.", "Spins are opposed in all of the Co1–Co2 pairs at 2.56 Å and in none of the Co2–Co2 pairs at 2.56 Å. The spins form (001) layers 1.3 Å apart, two up and two down.", "This is the lowest state found from 17 collinear starts. The list's distances and energies, per Co, are from rougher runs with fewer k-points, on the structure relaxed from parallel spins. With the two compared states relaxed and with the full k-points, this state lies 9.5 meV per Co below parallel spins. The order that is lowest in the list ends 0.6 meV per Co above this one. The list leaves out further states, from +17.5 up.", "By our own fit to the orders' energies, the couplings compete. So a non-collinear order, which this search leaves out, may be lower."]}}